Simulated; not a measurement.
{"material": "amorphous SiO₂/largely crystalline HfO₂ with an oxide layer of 75% W and 25% Lu", "family": "dipole layers between amorphous silica and largely crystalline hafnia", "design": {"dopant": "Lu", "codopant": "W", "share": 75}, "added_cations_1e14_per_cm2": {"Lu": 1.81, "W": 5.44}, "method": "Learned potentials made this structure. NEP89 quenched the two films, and PET-MAD relaxed them, and then, with every mass set to 25 u, melted the middle of the stack at 5000 K, held it at 3200 K for 4.5 ps, cooled it to 1400 K in 9 ps and then to 100 K, and relaxed it. r²SCAN at 500 eV (PAW, Γ point, dipole correction) then relaxed it for up to 12 steps, towards 0.12 eV/Å. Atoms tagged 0 stayed where the potentials put them, and those tagged 2 moved as one body. The undoped stacks' and crystalline oxides' values were calculated beforehand in the DFT code, with the same PAW files. A threshold shift is the vacuum step of a blank, which is the same stack with a layer of HfO₂, less this stack's.", "check_against_measurements": "This method missed its check: for six elements, differences between mean shifts were 0.32 V off, where 0.25 was allowed and predicting no change gives 0.44. That supports a large change's direction, and not its size. The other quantities are unchecked. No measured shift was compared for Lu. No measured shift was compared for W.", "limits": "There is no silicon channel, gate metal or fixed charge, and the layer was put at the interface by hand. The potentials have no explicit long-range electrostatics. PET-MAD's energies favour large dipoles more than r²SCAN's do, so it probably exaggerates differences between layers. The slab's free faces can set its gap. The melt's height is fixed by an assumed volume for each oxide, which the added thickness mostly repeats.", "note": "This is one small glass. Its step scatters from glass to glass by 0.6 to 1.2 V, depending on the layer, so only the mean of many is a prediction. A state's shares are as the DFT code divides it among the atoms, and another division would give other shares.", "zero_of_the_shifts": "The blank only adds HfO₂ to HfO₂, which should shift nothing, yet its vacuum step lies 0.26 ± 0.05 V from that of the stack with no layer, for an unknown cause. So the zero of these shifts is unsure by about that much, and those from the blank were mostly more negative than the measured ones. This layer's mean shift is negative from the blank and positive from the stack with no layer, so the calculation doesn't show which way it moves a threshold.", "threshold_shift_of_all_cells_V": {"mean": -0.038, "standard_error": 0.074, "cells": 126, "mean_from_the_stack_with_no_layer": 0.243}, "r2SCAN": {"vacuum_step_hafnia_less_silica_eV": -1.112, "slab_gap_eV": 2.612, "highest_filled_state_shares": {"Si": 0.0, "O": 0.95, "Hf": 0.05, "W": 0.0, "Lu": 0.0}, "lowest_empty_state_shares": {"Si": 0.0, "O": 0.4, "Hf": 0.04, "W": 0.56, "Lu": 0.01}, "threshold_shift_V": -0.863, "largest_force_left_eV_per_angstrom": 0.286, "dopants": {"Lu": {"effective_coordination_number": 4.56, "oxygen_bond_angstrom": 2.156, "share_of_its_oxygens_on_Si": 0.4, "share_of_its_oxygens_on_Hf": 0.1}, "W": {"effective_coordination_number": 4.69, "oxygen_bond_angstrom": 1.851, "share_of_its_oxygens_on_Si": 0.22, "share_of_its_oxygens_on_Hf": 0.37}}, "Si_O_Si_bridges": 42, "oxygens_on_one_Si": 12, "O_O_bonds": 0}, "structure_from_the_learned_potentials": {"cell_angstrom": [10.5, 10.5, 31.0], "elements": "Si Si O O O Si O Si Si O O Si O O Si O O O O O O Si O O Si Si Si Si O O O Si O O O O Si O Si O O O O O Si O O O Si O O Si O Si O O Si O O O Si O Si O O O O O Si O Si O O O O Hf O Hf O Hf O O Hf O Hf Hf O O Hf O O O Hf O Hf O Hf O O O Hf O Hf O Hf Hf O Hf O O O O O O O O O O O O Hf O O O O Hf Hf O O Hf O O O Hf Hf Hf O Hf O O Hf O O O O O W O W W O O O O O O O O Lu W O O O W O O O Lu O O O O W", "tags": "01101100010001111011011010111101100111011111110010010011101000001100010021211111222212222112121221111122111221211121212122121212122221222111221111111111111111111111111111111", "positions_angstrom": [[5.265, 9.789, 6.538], [7.412, 5.825, 9.566], [0.549, 8.836, 12.01], [4.364, 3.748, 6.943], [8.447, 5.309, 10.687], [2.863, 6.013, 13.392], [2.082, 4.79, 7.593], [4.171, 7.804, 8.551], [0.012, 1.104, 7.265], [3.198, 9.541, 12.209], [4.382, 6.175, 8.271], [0.307, 8.926, 6.273], [2.952, 1.602, 7.748], [0.513, 2.445, 13.807], [9.894, 7.82, 11.475], [9.569, 4.651, 14.074], [7.329, 6.13, 13.962], [5.263, 8.869, 7.915], [10.373, 3.819, 11.658], [7.19, 2.332, 10.765], [6.665, 4.502, 9.063], [5.026, 7.135, 11.316], [1.794, 2.928, 9.482], [0.81, 10.486, 6.376], [1.169, 0.455, 18.258], [8.231, 9.89, 6.51], [1.875, 8.988, 12.93], [7.249, 7.636, 13.38], [2.213, 7.537, 13.535], [5.208, 1.985, 16.511], [0.596, 0.721, 8.763], [7.932, 4.634, 14.231], [1.191, 7.219, 15.85], [3.448, 6.298, 5.902], [4.139, 8.991, 5.612], [8.662, 7.835, 12.558], [3.426, 0.546, 11.64], [5.238, 3.693, 11.204], [2.056, 1.378, 9.081], [3.937, 6.197, 12.124], [0.147, 6.4, 11.128], [0.624, 9.923, 19.538], [6.259, 6.624, 10.359], [2.622, 1.888, 15.212], [10.022, 4.967, 10.594], [3.733, 6.737, 17.239], [1.498, 8.148, 5.482], [10.365, 4.466, 9.07], [0.296, 3.962, 13.22], [6.758, 9.815, 5.851], [2.825, 8.132, 7.693], [6.174, 3.233, 9.902], [8.307, 6.558, 8.362], [2.994, 7.885, 6.085], [4.167, 7.965, 10.171], [2.882, 0.509, 10.125], [1.773, 1.403, 13.971], [8.932, 0.849, 6.902], [1.51, 10.171, 14.105], [9.318, 9.075, 5.584], [3.603, 5.219, 7.163], [0.397, 2.699, 7.154], [4.455, 2.186, 7.549], [5.073, 0.924, 6.712], [2.48, 1.514, 12.517], [1.622, 4.926, 13.193], [5.297, 2.321, 8.948], [10.45, 8.149, 7.692], [1.056, 3.74, 8.263], [5.909, 7.889, 12.482], [9.045, 8.014, 8.521], [8.076, 9.159, 7.943], [2.212, 5.694, 25.458], [8.816, 6.382, 18.966], [9.208, 5.694, 25.455], [9.161, 8.576, 20.051], [9.221, 5.052, 21.921], [4.07, 5.934, 21.427], [9.454, 9.993, 14.159], [7.451, 2.278, 20.35], [9.201, 2.884, 25.514], [2.206, 0.443, 25.464], [0.459, 1.735, 25.092], [0.463, 0.482, 23.509], [7.182, 2.435, 16.703], [9.214, 9.573, 23.995], [9.212, 0.445, 25.466], [0.458, 3.208, 23.706], [3.96, 6.983, 25.09], [5.872, 1.907, 21.435], [7.788, 7.717, 21.071], [5.709, 8.133, 25.517], [7.296, 5.718, 21.394], [5.705, 0.443, 25.451], [2.117, 8.35, 20.306], [7.467, 0.476, 23.508], [2.21, 4.321, 23.987], [7.828, 4.195, 20.005], [2.22, 1.808, 21.389], [2.208, 9.751, 21.721], [4.59, 0.739, 18.023], [5.358, 9.506, 17.199], [9.205, 4.319, 23.989], [7.446, 5.73, 23.508], [0.578, 5.703, 21.482], [4.262, 0.842, 21.376], [6.144, 6.281, 19.556], [5.703, 4.323, 23.991], [2.212, 2.886, 25.515], [0.188, 7.445, 20.563], [2.21, 8.136, 25.516], [1.62, 7.024, 18.599], [2.281, 6.958, 21.707], [4.694, 10.16, 19.757], [7.464, 8.454, 23.705], [9.307, 1.725, 20.867], [5.705, 5.691, 25.469], [9.512, 9.678, 21.665], [3.948, 0.474, 23.503], [1.061, 1.909, 18.976], [5.71, 9.565, 23.987], [5.702, 2.884, 25.515], [2.248, 4.448, 21.687], [3.961, 8.45, 23.698], [8.383, 1.856, 15.108], [3.955, 1.734, 25.084], [2.34, 3.168, 19.924], [3.957, 3.198, 23.69], [5.651, 4.592, 21.84], [7.459, 6.983, 25.092], [0.463, 8.454, 23.695], [0.464, 5.731, 23.503], [7.452, 3.204, 23.696], [0.405, 0.688, 21.359], [0.462, 6.987, 25.086], [2.211, 9.572, 23.989], [3.964, 5.727, 23.506], [5.812, 8.5, 20.457], [6.741, 1.622, 18.623], [3.769, 4.974, 19.508], [7.455, 1.737, 25.086], [9.215, 8.133, 25.518], [6.998, 0.811, 13.113], [5.592, 7.107, 21.9], [5.569, 9.766, 21.933], [5.416, 4.394, 17.407], [4.942, 5.809, 18.279], [7.394, 3.586, 13.093], [9.461, 4.766, 18.632], [1.895, 6.149, 17.08], [4.932, 1.04, 11.75], [8.807, 8.426, 16.71], [0.212, 0.145, 17.035], [6.325, 7.029, 17.132], [8.714, 3.36, 17.787], [4.968, 2.915, 13.757], [7.343, 0.123, 16.333], [7.3, 4.143, 15.628], [3.879, 3.508, 15.568], [6.04, 2.478, 12.413], [0.382, 4.43, 19.79], [3.922, 2.12, 19.443], [7.108, 8.758, 14.633], [7.904, 0.217, 14.536], [3.533, 5.486, 14.75], [2.456, 4.407, 17.134], [0.061, 5.28, 17.301], [0.108, 9.102, 15.727], [7.361, 8.984, 18.874], [9.275, 8.344, 10.082], [2.692, 0.049, 17.92], [3.989, 7.619, 19.93], [7.008, 8.673, 17.032]]}, "structure_after_r2SCAN": {"cell_angstrom": [10.5, 10.5, 31.0], "elements": "Si Si O O O Si O Si Si O O Si O O Si O O O O O O Si O O Si Si Si Si O O O Si O O O O Si O Si O O O O O Si O O O Si O O Si O Si O O Si O O O Si O Si O O O O O Si O Si O O O O Hf O Hf O Hf O O Hf O Hf Hf O O Hf O O O Hf O Hf O Hf O O O Hf O Hf O Hf Hf O Hf O O O O O O O O O O O O Hf O O O O Hf Hf O O Hf O O O Hf Hf Hf O Hf O O Hf O O O O O W O W W O O O O O O O O Lu W O O O W O O O Lu O O O O W", "tags": "01101100010001111011011010111101100111011111110010010011101000001100010021211111222212222112121221111122111221211121212122121212122221222111221111111111111111111111111111111", "positions_angstrom": [[5.265, 9.789, 6.538], [7.459, 5.795, 9.579], [0.781, 8.85, 11.874], [4.364, 3.748, 6.943], [8.518, 5.292, 10.692], [2.988, 6.123, 13.515], [2.082, 4.79, 7.593], [4.171, 7.804, 8.551], [0.012, 1.104, 7.265], [3.428, 9.529, 12.117], [4.382, 6.175, 8.271], [0.307, 8.926, 6.273], [2.952, 1.602, 7.748], [0.866, 2.522, 13.749], [10.069, 7.858, 11.399], [9.803, 4.688, 14.024], [7.51, 6.084, 13.779], [5.263, 8.869, 7.915], [10.569, 3.874, 11.644], [7.358, 2.278, 10.593], [6.665, 4.502, 9.063], [5.161, 7.196, 11.361], [1.795, 2.926, 9.48], [0.81, 10.486, 6.376], [2.009, 0.416, 18.18], [8.231, 9.89, 6.51], [2.075, 9.052, 12.818], [7.485, 7.636, 13.318], [2.293, 7.655, 13.632], [5.802, 1.943, 16.478], [0.596, 0.721, 8.763], [8.163, 4.61, 14.05], [2.019, 7.387, 16.216], [3.448, 6.298, 5.902], [4.139, 8.991, 5.612], [8.897, 7.846, 12.518], [3.692, 0.539, 11.541], [5.437, 3.581, 11.26], [2.056, 1.378, 9.081], [4.107, 6.324, 12.311], [0.264, 6.421, 11.04], [1.598, 9.878, 19.488], [6.333, 6.604, 10.396], [2.985, 1.906, 15.137], [10.099, 4.986, 10.587], [4.779, 6.444, 17.133], [1.498, 8.148, 5.482], [10.365, 4.466, 9.07], [0.538, 4.019, 13.188], [6.758, 9.815, 5.851], [2.825, 8.132, 7.693], [6.238, 3.198, 9.876], [8.307, 6.558, 8.362], [2.994, 7.885, 6.085], [4.24, 7.929, 10.185], [2.957, 0.537, 10.102], [2.12, 1.482, 13.881], [8.932, 0.849, 6.902], [1.821, 10.278, 13.964], [9.318, 9.075, 5.584], [3.603, 5.219, 7.163], [0.397, 2.699, 7.154], [4.455, 2.186, 7.549], [5.073, 0.924, 6.712], [2.858, 1.58, 12.452], [1.826, 5.028, 13.181], [5.297, 2.321, 8.948], [10.45, 8.149, 7.692], [1.056, 3.74, 8.263], [6.12, 7.958, 12.465], [9.045, 8.014, 8.521], [8.076, 9.159, 7.943], [3.187, 5.68, 25.4], [9.799, 6.336, 18.743], [10.183, 5.679, 25.396], [10.139, 8.595, 20.041], [10.197, 5.006, 21.868], [5.036, 5.9, 21.396], [9.881, 9.926, 14.115], [8.349, 2.238, 20.265], [10.176, 2.87, 25.456], [3.182, 0.429, 25.406], [1.434, 1.721, 25.034], [1.438, 0.467, 23.45], [7.785, 2.528, 16.659], [10.19, 9.558, 23.936], [10.188, 0.43, 25.407], [1.433, 3.194, 23.647], [4.935, 6.969, 25.032], [6.765, 1.875, 21.334], [8.79, 7.64, 20.984], [6.684, 8.119, 25.459], [8.285, 5.675, 21.349], [6.68, 0.429, 25.392], [3.11, 8.306, 20.246], [8.443, 0.462, 23.449], [3.186, 4.307, 23.928], [8.845, 4.14, 19.92], [3.111, 1.82, 21.305], [3.164, 9.732, 21.667], [5.417, 0.627, 18.006], [6.082, 9.276, 17.321], [10.18, 4.304, 23.93], [8.421, 5.716, 23.45], [1.537, 5.666, 21.393], [5.14, 0.812, 21.325], [7.131, 6.253, 19.547], [6.678, 4.309, 23.932], [3.187, 2.871, 25.456], [1.149, 7.413, 20.44], [3.185, 8.121, 25.458], [2.759, 6.749, 18.634], [3.23, 6.941, 21.656], [5.424, 10.039, 19.755], [8.439, 8.44, 23.647], [10.187, 1.594, 20.746], [6.68, 5.677, 25.41], [10.498, 9.628, 21.651], [4.923, 0.46, 23.444], [1.933, 1.864, 18.903], [6.686, 9.551, 23.929], [6.678, 2.869, 25.456], [3.196, 4.429, 21.604], [4.936, 8.436, 23.639], [8.806, 1.808, 15.002], [4.93, 1.72, 25.026], [3.254, 3.182, 19.775], [4.932, 3.184, 23.631], [6.642, 4.561, 21.787], [8.434, 6.969, 25.034], [1.438, 8.44, 23.637], [1.439, 5.717, 23.445], [8.428, 3.189, 23.637], [1.374, 0.685, 21.291], [1.438, 6.973, 25.028], [3.187, 9.557, 23.93], [4.939, 5.713, 23.448], [6.743, 8.457, 20.433], [7.586, 1.584, 18.552], [4.79, 4.863, 19.543], [8.43, 1.723, 25.028], [10.19, 8.119, 25.459], [7.383, 0.714, 13.049], [6.574, 7.079, 21.873], [6.546, 9.762, 21.86], [6.602, 4.154, 17.692], [5.965, 5.644, 18.303], [7.738, 3.51, 12.91], [10.373, 4.71, 18.47], [2.866, 6.013, 17.025], [5.236, 0.899, 11.62], [9.494, 8.394, 16.488], [0.961, 0.042, 17.041], [7.261, 6.871, 17.123], [9.447, 3.495, 17.495], [5.354, 2.751, 13.69], [7.913, 0.015, 16.305], [7.522, 4.085, 15.42], [4.393, 3.325, 15.558], [6.408, 2.304, 12.334], [1.276, 4.395, 19.702], [4.793, 2.026, 19.387], [7.483, 8.715, 14.587], [8.338, 0.132, 14.491], [3.55, 5.552, 14.96], [3.4, 4.194, 17.356], [1.076, 5.109, 17.155], [0.806, 9.061, 15.646], [8.271, 8.953, 18.84], [9.35, 8.376, 10.058], [3.521, 0.067, 17.74], [4.966, 7.516, 19.903], [7.767, 8.581, 17.062]]}, "run_times": ["melt and quench of 2 cells with the learned potential PET-MAD, 64 runs (173 atoms): 2,756 to 6,761 s each on 4 vCPUs (AMD EPYC, Intel Xeon).", "r²SCAN relaxation, 127 runs (173 atoms): 136 to 1,190 s each on 16 vCPUs (AMD EPYC, Intel Xeon).", "HSE06 single point, 4 runs (173 atoms): 491 to 932 s each on 16 vCPUs (AMD EPYC, Intel Xeon)."]}